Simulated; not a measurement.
{"series": "Core levels after a step on Ge(100)-(2×1), with one OH and one H on each dimer, and every OH on the same side of the row: MCl₄ binds at O–H and loses Cl as HCl", "what_changes": "the central atom M", "about": "These values are gathered from the members' own records, and the series may have further members that aren't given here. A pair of members is compared in the methods that have both. The methods disagree on it if two put it in opposite orders, each by more than any stated margin, and it's otherwise too close to tell if one is within that margin. Signs are counted likewise. A percentage is null where the mean size is within the margin. Agreement between methods doesn't show that they're right.", "quantities": [{"quantity": "Cl 2p3/2 binding energy from the clean face's vacuum level, in eV", "methods_and_checks": ["Plane-wave PAW DFT in VASP 6.6.1, as the difference of total energies with and without a core hole, corrected on a surface for the hole's periodic images. Each functional takes the same structure, which r²SCAN+rVV10 in our DFT code relaxed, mostly from a learned potential's proposal. Each element's binding energies are tied to one measured line, so the functionals' agreement on their size shows little, and it's their changes between members that test them. The runs have a frozen core, and on our test molecules r²SCAN's 2p shifts of Al, Si, P and S were on average 6 to 7% larger than all-electron PySCF's, by up to 0.6 eV, and some metals' were off by as large a share or more. A small shift whose initial- and final-state parts nearly cancel can be off by a larger one. A member with unlike atoms of an element gives the sort that its note names. Unless the quantity names an element, that atom can be of another element from one member to the next, as the one that binds comes first. Outside metals each face has its own zero, its vacuum level, so a change of binding energy between faces includes that of their potentials, and spectra wouldn't show it as it stands. Members can differ in their site and coverage, and their own records have the known errors."], "members": [{"member": "Hf", "note": "2p3/2 of Cl in Cl3Hf, bonded to Hf; its sort is unchecked against measurements", "r²SCAN": 202.93, "HSE06": 202.96, "PBEsol": 202.94}, {"member": "Si", "note": "2p3/2 of Cl in Cl3Si, bonded to Si; its sort is unchecked against measurements", "r²SCAN": 205.07, "HSE06": 205.08, "PBEsol": 204.99}, {"member": "Ti", "note": "2p3/2 of Cl in Cl3Ti, bonded to Ti; its sort is unchecked against measurements", "r²SCAN": 203.75, "HSE06": 203.82, "PBEsol": 203.7}, {"member": "Zr", "note": "2p3/2 of Cl in Cl3Zr, bonded to Zr; its sort is unchecked against measurements", "r²SCAN": 202.87, "HSE06": 202.91, "PBEsol": 202.89}], "agreement": {"margin": 0.1, "all methods": {"on_each_member's_sign": {"agree": 4, "disagree": 0}, "on_each_pair's_order": {"agree": 5, "disagree": 0, "too_close_to_tell": 1}}, "HSE06 against r²SCAN": {"on_each_member's_sign": {"agree": 4, "disagree": 0}, "on_each_pair's_order": {"agree": 5, "disagree": 0, "too_close_to_tell": 1}, "mean_difference": 0.0375, "mean_absolute_difference_as_percent_of_the_mean_size": 0.0, "mean_absolute_difference_in_changes_between_members_as_percent_of_their_mean_size": 2.6}, "PBEsol against r²SCAN": {"on_each_member's_sign": {"agree": 4, "disagree": 0}, "on_each_pair's_order": {"agree": 5, "disagree": 0, "too_close_to_tell": 1}, "mean_difference": -0.025, "mean_absolute_difference_as_percent_of_the_mean_size": 0.0, "mean_absolute_difference_in_changes_between_members_as_percent_of_their_mean_size": 4.9}}}]}